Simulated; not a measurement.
{"formula": "Ti4Nb3Pd", "space_group": "Pmmm", "property": "Bader charges", "method": {"name": "r²SCAN, with Bader's analysis of the density", "program": "our DFT code", "known_error": "In our tests on over 100 crystals, our DFT code's and VASP's mean charges of an element differed by 0.01 e in the median, and by about 0.3 e at most, in perchlorates, where our DFT code's match a calculation with all the electrons."}, "notes": ["Sites are numbered by element in the order of the structure's list, and are given only where an element's atoms differ by 0.05 e or more.", "A Bader charge is not an oxidation state: in a salt it's usually smaller, and in an alloy it also counts how the atoms share the space.", "Our own script averages the atoms' charges, and gives any maximum of the density on a bond between two like atoms of a non-metal or metalloid to those atoms.", "Electrons between the atoms, as in an electride, count as an atom's unless the density has a maximum there."], "caution": "The crystal's structure or ground state is in some doubt; see the notes after the results.", "structure": {"cell": {"a": 3.25, "b": 4.544, "c": 9.152}, "sites": [["Ti", "1a", 0, 0, 0], ["Ti", "1c", 0, 0, 0.5], ["Ti", "2r", 0, 0.5, 0.2597], ["Nb", "1f", 0.5, 0.5, 0], ["Nb", "2s", 0.5, 0, 0.2509], ["Pd", "1h", 0.5, 0.5, 0.5]], "relaxed_in": "r²SCAN", "starting_structure": "a calculated one from the Alexandria database"}, "values": {"mean_charges_e": {"Ti": 0.91, "Nb": -0.66, "Pd": -1.68}, "charges_of_unlike_sites_e": {"Ti1": 0.76, "Ti2": 1.04, "Ti3": 0.92, "Nb1": -0.69, "Nb2": -0.64}, "mean_basin_volumes_Å3": {"Ti": 11.9, "Nb": 21.6, "Pd": 22.6}}, "ground_state": {"method": "r²SCAN", "program": "our DFT code", "energy_above_hull_meV_per_atom": 66, "magnetic_order": "antiferromagnetic"}, "notes_on_the_results": {"notes": ["The remaining notes are on the crystal's structure and ground state.", "DFT often gives a metal weak moments that the real one lacks, so this one's may not be real."]}, "run_times": {"this_property": ["Our DFT code, r²SCAN single point with Bader charges (16 atoms, 320 k-points, spin-polarised): 67 s on 16 vCPUs (AMD EPYC)."]}}